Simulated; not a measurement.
{"formula": "ZnTa2O6", "space_group": "P4_2/mnm", "property": "the electronic and static permittivities, Born charges and optical vibrations at Γ", "method": {"name": "the dielectric response, starting from the crystal as relaxed in LDA", "program": "our DFT code", "run_in": "LDA", "as_run": ["Our DFT code calculated the response to a field and the vibrations at Γ by perturbation theory in LDA, for the relaxed crystal. The k-mesh may be coarse for the vibrations. It wasn't refined further, since a small error in their forces would change the static permittivity by under 4%."], "by_quantity": ["birefringence: LDA, of the electrons alone, at long wavelengths; in size", "refractive index: LDA, of the electrons alone, at long wavelengths"], "in_general": "Perturbation theory gives the electronic permittivity and, except in most magnets, the Born charges. Where it can't take the ground state's functional, another stands in. Harmonic vibrations give the ions' part. Against measurements, r²SCAN's electronic permittivity was typically 5% off (HSE06's 2%), at worst 31% high or 66% low, and the top frequency 3%. Across 120 crystals, r²SCAN's static permittivity was typically 4% off below 20, and 21% above. Our DFT code gives the electrons' response and force constants. A repeat uses VASP. Our own scripts take slopes where runs give only forces or Berry phases, impose symmetry and sum rules, find the modes, and apply Gonze and Lee's formulas.", "caveats": ["This is the trirutile form. The usual form is orthorhombic, so a measurement may be of that."]}, "notes": ["Our DFT code calculated the response to a field and the vibrations at Γ by perturbation theory in LDA, for the relaxed crystal. The k-mesh may be coarse for the vibrations. It wasn't refined further, since a small error in their forces would change the static permittivity by under 4%."], "structure": {"cell": {"a": 4.695, "c": 9.083}, "sites": [["Zn", "2a", 0, 0, 0], ["Ta", "4e", 0, 0, 0.3321], ["O", "4f", 0.309, 0.309, 0], ["O", "8j", 0.2961, 0.2961, 0.3243]], "relaxed_in": "LDA", "starting_structure": "a calculated one from the Materials Cloud three-dimensional crystals database, as copied in the data set Massive Atomic Diversity"}, "values": {"electronic_permittivity": 5.69, "static_permittivity": 36.8, "refractive_index": 2.385, "birefringence": 0.082, "lowest_optical_vibration_at_Γ_in_cm⁻¹": 39, "highest_vibration_at_Γ_without_the_longitudinal_shift_in_cm⁻¹": 894, "highest_vibration_at_Γ_with_the_longitudinal_shift_in_cm⁻¹": 894}, "notes_on_the_results": {"notes": ["Electronic permittivity ε∞, with the ions held: 5.56 in the plane of a and b and 5.95 along c, with a mean of 5.69. Well below the gap and above the vibrations, the mean gives a refractive index of 2.385, and the birefringence is 0.082, with the higher index for a field along c.", "Born charges in e, as means over directions: Zn +2.65 (principal values +2.30, +2.81 and +2.84), Ta +7.38 (principal values +6.29, +7.89 and +7.97), O1 −2.71 (principal values −4.07, −2.82 and −1.24), O2 −3.00 (principal values −5.51, −2.16 and −1.33).", "Static permittivity, with the ions free and the cell held: 37.0 in the plane of a and b and 36.2 along c, with a mean of 36.8. Of the 31.1 that the ions add to the mean, 10.8 comes from the vibration at 206 cm⁻¹ (kinetic energy 67% O, 23% Ta and 10% Zn), 8.64 from that at 275 cm⁻¹ (76% O and 23% Ta) and 3.88 from that at 161 cm⁻¹ (78% Zn and 13% O). The lowest vibration that adds 0.1 or more is at 97 cm⁻¹ (74% Zn and 24% Ta), and adds 0.26. The polar vibrations' mean frequency, weighted by what each adds and taken over inverse squares, is 221 cm⁻¹.", "Optical vibrations at Γ, without the longitudinal shift, run from 39 to 894 cm⁻¹, and number 51. The lowest one's kinetic energy is 99% Ta, and the highest one's 99% O. With the field that a long polar wave brings, the polar vibrations reach 885 cm⁻¹ at most, so the highest frequency is still the 894 of one that isn't polar."]}, "run_times": {"this_calculation": ["Our DFT code, LDA DFPT Γ-point phonons, permittivity and Born charges with their ground state (18 atoms, 64 k-points, 64-point k-mesh for the density and further k-points of its own for the field's response): 18 s on 16 vCPUs (AMD EPYC)."]}}